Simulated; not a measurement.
{"formula": "Li3CeSb2", "space_group": "P-3m1", "property": "a calculation that gave no result", "of": {"calculation": "harmonic phonons", "settings": {"functional": "r2SCAN", "wide": true}}, "method": {"name": "harmonic phonons, for the crystal as relaxed in r²SCAN", "program": "dft"}, "notes": ["The remaining notes are on the crystal's structure and ground state.", "r²SCAN leaves the 4f electron of trivalent Ce at the Fermi level, which can make an insulator a metal. A partly filled 4f shell has several states in r²SCAN, and a calculation can end in one that is up to 0.1 eV per atom above the lowest.", "In our tests on intermetallic compounds and pnictides of trivalent Ce, HSE06 narrowed the gap in over a third, and widened it in most others. So the gap in r²SCAN can be too wide as well as too narrow.", "r²SCAN can choose the wrong magnetic order, or give one to a crystal that really has none."], "structure": {"cell": {"a": 4.619, "c": 7.419}, "sites": [["Li", "1a", 0, 0, 0], ["Li", "2d", "1/3", "2/3", 0.1426], ["Ce", "1b", 0, 0, 0.5], ["Sb", "2d", "1/3", "2/3", 0.7562]], "relaxed_in": "r²SCAN", "starting_structure": "a calculated one from the Materials Project"}, "ground_state": {"method": "r²SCAN", "program": "dft", "energy_above_hull_meV_per_atom": 0, "magnetic_order": "antiferromagnetic"}, "notes_on_the_results": {"notes": ["It was stopped before it finished."]}, "run_times": {"this_calculation": ["r²SCAN single point, 78 runs (spin-polarised): from 46 s (12 atoms, 192 k-points) to 87 min (72 atoms, 32 k-points) on 16 vCPUs, summing to 18 h.", "r²SCAN single point, 17 runs (spin-polarised): from 35 min to 2.5 h (both of those: 72 atoms, 32 k-points) on 32 vCPUs, summing to 27 h.", "r²SCAN single point, with its SCF unconverged, 52 runs (spin-polarised): from 21 min (36 atoms, 64 k-points) to 2.9 h (72 atoms, 32 k-points) on 16 vCPUs, summing to 80 h.", "PBEsol+U single point, 4 runs (12 atoms, spin-polarised): from 10 s (24 k-points, light settings) to 4.5 min (36 k-points) on 4 vCPUs (AMD EPYC), summing to 6.5 min.", "PBEsol+U single point (12 atoms, 320 k-points, spin-polarised): 32 s on 16 vCPUs (AMD EPYC).", "PBEsol+U search for the lowest filling of the orbitals, 2 runs (12 atoms, 8 k-points, spin-polarised, light settings): 12 to 60 s each on 4 vCPUs (AMD EPYC).", "PBEsol+U relaxation (12 atoms, 144 k-points, spin-polarised, 6 steps): 58 s on 16 vCPUs (AMD EPYC).", "PBEsol+U single point with band energies, 2 runs (12 atoms, 320 k-points, spin-polarised): 27 s (bands at 34 k-points) and 42 s (bands at 252 k-points) on 16 vCPUs (AMD EPYC).", "Together these used 2424 vCPU-hours."]}}